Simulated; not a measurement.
{"formula": "Zr6Co2Zn", "space_group": "Immm", "property": "a calculation that gave no result", "of": {"calculation": "magnetocrystalline anisotropy", "settings": {"functional": "r2SCAN", "self-consistent": false}}, "method": {"name": "magnetocrystalline anisotropy, for the crystal as relaxed in r²SCAN", "program": "dft"}, "notes": ["The remaining notes are on the crystal's structure and ground state.", "r²SCAN puts the magnetic metals Cr, Fe and Co too low in energy beside many of their compounds, so one that has been made can seem unstable, most of all where that element is among its competing phases."], "caution": "The crystal's structure or ground state is in some doubt; see the notes after the results.", "structure": {"cell": {"a": 8.519, "b": 8.649, "c": 9.519}, "sites": [["Zr", "8l", 0, 0.2989, 0.2289], ["Zr", "8m", 0.1973, 0, 0.1744], ["Zr", "8n", 0.2979, 0.3192, 0], ["Co", "4g", 0, 0.1566, 0], ["Co", "4i", 0, 0, 0.3669], ["Zn", "2b", 0, 0.5, 0.5], ["Zn", "2d", 0.5, 0, 0.5]], "relaxed_in": "r²SCAN", "starting_structure": "a calculated one from the Alexandria database"}, "ground_state": {"method": "r²SCAN", "program": "dft", "energy_above_hull_meV_per_atom": 75, "magnetic_order": "ferromagnetic", "kind_of_order_is_decided_in_this_method": false}, "notes_on_the_results": {"notes": ["The anisotropy is not settled, since in r²SCAN the moments shrink to 0.06 μB or less, from 0.07 in the ground state.", "The remaining notes are on the crystal's structure and ground state.", "DFT often gives a metal weak moments that the real one lacks, so this one's may not be real."]}, "run_times": {"this_calculation": ["r²SCAN single point with force-theorem magnetic anisotropy (18 atoms, 108 k-points, spin-polarised): 4.0 min on 16 vCPUs (Intel Xeon)."]}}